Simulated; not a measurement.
{"formula": "Na2HgO2", "space_group": "I4/mmm", "property": "point defect", "of": {"defect": "C on O's site"}, "method": {"name": "r²SCAN supercell at one k-point, searched from several starting structures in PBEsol, corrected for its size, and set against HSE06's band edges", "program": "VASP 6.6.1, with our DFT code for the band edges and the permittivity, and pydefect 0.10.1 for the correction", "known_error": "Twenty-four acceptors' levels were 0.26 eV from measured ones on average, and mostly too deep; formation energies were 0.5 eV off for Schottky and Frenkel pairs, nearly all in halides, and a like calculation of neutral oxygen vacancies was 0.8 eV off."}, "notes": ["Charges from +2 to −2 were calculated, in a supercell of 60 atoms whose images lie 9.8 Å apart. There, at one mean-value k-point, away from Γ, VASP relaxed 20 defect structures with PBEsol, and then, with r²SCAN, the best at each charge that the defect held. A relaxation stops, often at its first step in the second functional, once it is predicted to gain under 4 meV more in the first or 8 meV in the second, and that gain is counted. One that runs out of steps may have up to 50 meV left. The size correction (after Kumagai and Oba) uses a static permittivity of 5.8 to 7.3 by axis.", "O₂ is taken as no richer than at 1000 K and 1 bar, and all else is at 0 K.", "The remaining notes are on the crystal's structure and ground state.", "The gap in r²SCAN is typically 20 to 30% too narrow, by our tests."], "caution": "Some of these results are doubtful; see the notes after them.", "structure": {"cell": {"a": 3.388, "c": 13.296}, "sites": [["Na", "4e", 0, 0, 0.3229], ["Hg", "2a", 0, 0, 0], ["O", "4e", 0, 0, 0.1487]], "relaxed_in": "r²SCAN", "starting_structure": "a measured one from the Crystallography Open Database"}, "values": {"host_band_gap_eV": 2.96, "stable_charges": [2, 1, 0], "transition_levels": [{"charges": "+2/+1", "above_valence_band_eV": 0.28, "below_conduction_band_eV": 2.68}, {"charges": "+1/0", "above_valence_band_eV": 1.37, "below_conduction_band_eV": 1.59}], "formation_energy_with_fermi_level_at_valence_band_top_eV": {"+2": 4.63, "+1": 4.91, "0": 6.28, "-1": 9.32}, "formation_energy_with_fermi_level_in_mid_gap_eV": 6.28, "growth_for_these_energies": {"favours_the_defect": "most", "chemical_potentials_from_elements_at_0_K_eV": {"C": -3.25, "O": -1.97}, "in_equilibrium_with": ["elemental Hg", "solid Na₂O from the Materials Project", "solid Na₂CO₃ from the Materials Project"]}, "unpaired_electrons": {"+2": 0, "+1": 1, "0": 0}, "capture_of_a_carrier": {"charge_before": 1, "captures": "electron", "zero_phonon_line_eV": 1.59, "relaxation_energy_eV": 0.44, "mean_phonon_energy_meV": 67, "huang_rhys_factor": null, "classical_barrier_to_nonradiative_capture_eV": 0.74, "emission_peak_if_radiative_eV": 1.15, "emission_width_at_300_K_eV": 0.44}}, "ground_state": {"method": "r²SCAN", "program": "our DFT code", "energy_above_hull_meV_per_atom": 0, "magnetic_order": "none"}, "notes_on_the_results": {"notes": ["Aligned by the mean electrostatic potential, HSE06's valence-band top lies 0.75 eV below r²SCAN's, and its conduction-band bottom 0.11 eV above r²SCAN's, whose gap is 2.09 eV with the supercell's settings. These values leave out spin–orbit coupling, which narrows the ground state's gap by 0.09 eV. Unless it is said below, a deep level stays put while those edges move, so its depth changes by that edge's shift.", "No negative state was found to be stable in the gap (though the crossing (0/−1) lies only 0.09 eV inside the conduction band).", "At a charge of 0, it has 1 O at 1.23 Å and 3 Na at 2.47 to 2.54 Å, where O had 1 Hg at 1.98 Å and 5 Na at 2.32 to 2.43 Å (of which 2 Na are now 2.80 to 2.87 Å away and 1 Hg is now 2.22 Å away), and one O atom has moved 2.3 Å towards the defect's site. At a charge of +1, with one unpaired electron and 86% of the atoms' spin on three O, one C and one Hg, it has 1 O at 1.22 Å, 1 Hg at 2.14 Å and 1 Na at 2.60 Å, where O had 1 Hg at 1.98 Å and 5 Na at 2.32 to 2.43 Å (of which 4 Na are now 2.58 to 2.88 Å away), and one O atom has moved 2.3 Å towards the defect's site. At a charge of +2, it has 1 O at 1.25 Å, 1 Hg at 2.11 Å and 1 Na at 2.62 Å, where O had 1 Hg at 1.98 Å and 5 Na at 2.32 to 2.43 Å (of which 4 Na are now 2.66 to 2.95 Å away), and lies 0.5 Å off the site, and one O atom has moved 1.7 Å towards the defect's site.", "At a charge of +1 the defect can capture an electron from the conduction-band bottom, which frees 1.59 eV. The atoms then move, by 3.8 amu^½ Å in mass-weighted distance, and give 0.44 eV to phonons, so the emission peaks at 1.15 eV. Of that relaxation, 0.23 eV is the correction for the cell's size, mostly for the ions' polarisation beyond it. The motion and its forces are only those within the cell. By the forces that set off that motion, the phonons' mean energy is 67 meV, and so the Huang–Rhys factor is 6.6. That makes the band 0.41 eV wide at half its height in the cold, and 0.44 eV at 300 K. The two states' parabolas cross 0.74 eV up, which is the classical barrier to capture without light. Any error in HSE06's gap passes into these energies. Stiff modes rule the phonons' mean energy, and far softer ones the atoms' motion, so that Huang–Rhys factor can't be trusted. In our tests in GaN, this method's emission peaks were 0.15 to 0.9 eV too low.", "That near the valence-band top, and at so high a charge, (+2/+1) may not lie in the gap at all, given the error of the correction for the cell's size.", "With the Fermi level at the valence-band top, the formation energy is 14.22 eV at a charge of −2. By these runs that charge is never stable, and in a larger cell the defect may not keep it.", "At a charge of −1, where it isn't stable, the last carriers may be the band's own, which only so small a cell holds near the defect. The level (+2/+1) lies inside r²SCAN's own valence band, and would leave the gap if it moved with that edge to HSE06's. By this method, the last hole at a charge of +2 is bound hardly more deeply, if at all, than one that traps itself in the perfect crystal, which gains perhaps 0.25 eV with its self-interaction avoided. So it may belong or pass to the host, and that charge may not be stable. Only the nearest neighbours are listed, so longer bonds may be left out. HSE06 often makes so wide a gap too narrow, by a few tenths of an eV or, in the widest, by over 2 eV, so levels may lie further from one edge or both than is given, and one just inside the true gap may be missed. The edges' error also passes into the formation energies of charged states, and of those with a shallow or localised carrier.", "The remaining notes are on the crystal's structure and ground state.", "Learned potentials relaxed some other structures of this formula and put them higher, and DFT didn't calculate them, so one may still be lower."]}, "run_times": {"this_property": ["Our DFT code, r²SCAN single point (5 atoms, 147 k-points): 3 s on 4 vCPUs (AMD EPYC).", "Our DFT code, HSE06 single point with band energies, 2 runs (5 atoms, 147 k-points): 14 s (bands at 1 k-point) and 19 s (bands at 2 k-points) on 16 vCPUs (AMD EPYC).", "Our DFT code, r²SCAN single point with band energies (5 atoms, 243 k-points, bands at 4 k-points): 5 s on 4 vCPUs (AMD EPYC).", "Our DFT code, r²SCAN DFPT Γ-point phonons, permittivity and Born charges with their ground state (5 atoms, 243 k-points, further k-points of its own for the field's response): 24 s on 4 vCPUs (AMD EPYC).", "pydefect, finite-size charge corrections, 19 runs: 2 to 3 s each on 4 vCPUs (AMD EPYC), summing to 51 s.", "Its runs, timed or not, include those on the perfect crystal, and any on an element, but not those behind its hull of competing phases."]}}